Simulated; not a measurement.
{"formula": "TaCoRh2", "space_group": "P4/mmm", "property": "relaxed structure and formation energy", "method": {"name": "r²SCAN", "program": "dft", "known_error": "On magnetic metals in our tests, it missed measured formation enthalpies by 0.08 eV per atom and volumes by 2% on average. Its competing phases and elements may have used any of our builds. Put on one zero, their energies agreed within 0.13 meV per atom in nine of ten, but about one magnetic run in fifty ended in another state."}, "notes": ["A learned potential took the relaxation's first steps, and DFT finished it. No distortion of lower symmetry was looked for, except any that an order of spins or orbitals brings, so the crystal may be unstable against one.", "The values with spin–orbit coupling rest on a further run, with no atom moved and the spins started along c. All the others leave it out.", "The hull is built from a list of measured and predicted phases of these elements, in the same method. Most of those were relaxed by a learned potential and then loosely by DFT, which in a few left the potential's cell as it was.", "In our tests the cohesive energies of 22 transition metals missed by 0.4 eV per atom on average, and a compound carries its elements' errors in proportion.", "The states at the Fermi level are averaged over about 0.1 eV.", "The formation energy is relative to bcc Ta, ferromagnetic fcc Co (lower in r²SCAN than its usual form) and fcc Rh.", "Our list of phases has no other structure of this formula, so none was compared.", "r²SCAN puts the magnetic metals Cr, Fe and Co too low in energy beside many of their compounds, so one that has been made can seem unstable, most of all where that element is among its competing phases. In our tests, the formation energies of CoSb, Co₂P, Zr₂Co, HfCo₂, FeGe, FeSi and Cr₃Si lay about 0.1 to 0.2 eV per atom above measured ones, but those of Pt's alloys with Cr or Fe (CrPt₃, FePt, FePt₃ and Fe₃Pt) lay about as far below.", "r²SCAN can give a metal moments that are too large, or that the real one lacks, and can choose the wrong order."], "values": {"formation_energy_eV_per_atom": -0.462, "energy_above_hull_meV_per_atom": 12, "cohesive_energy_eV_per_atom": 6.35, "band_gap_eV": 0.0, "states_at_fermi_level_per_eV_per_atom": 0.51, "unenhanced_sommerfeld_coefficient_mJ_per_K2_per_mol_of_atoms": 1.2, "density_g_per_cm3": 13.34, "volume_Å3_per_atom": 13.87, "magnetic_order": "ferromagnetic", "kind_of_order_is_decided_in_this_method": true, "net_moment_μB_per_formula_unit": 1.6, "formation_energy_with_spin_orbit_eV_per_atom": -0.464, "band_gap_with_spin_orbit_eV": 0.0, "states_at_fermi_level_with_spin_orbit_per_eV_per_atom": 0.52, "dimensions_of_bonding": 3, "is_polar": false, "nearest_neighbours_Å": {"Co–Rh": 2.68, "Ta–Rh": 2.68}, "neighbours": {"Ta": "8 Rh at 2.68 Å and 4 Co at 2.73 Å [cuboctahedron]", "Co": "8 Rh at 2.68 Å and 4 Ta at 2.73 Å [cuboctahedron]", "Rh": "4 Ta at 2.68 Å, 4 Co at 2.68 Å and 4 Rh at 2.73 Å [cuboctahedron]"}, "shortest_distances_of_other_pairs_Å": {"Ta–Ta": 3.71, "Co–Co": 3.71}, "lowest_mixture_of_other_formulas": [{"formula": "TaRh2", "space_group": "I4_1/amd", "share_of_atoms": 0.75, "formation_energy_eV_per_atom": -0.633, "structure_is_from": "our own calculations"}, {"formula": "Co", "share_of_atoms": 0.25}], "energy_above_that_mixture_meV_per_atom": 12}, "structure": {"cell": {"a": 3.866, "c": 3.713}, "sites": [["Ta", "1a", 0, 0, 0], ["Co", "1c", 0.5, 0.5, 0], ["Rh", "2e", 0, 0.5, 0.5]], "relaxed_in": "r²SCAN", "before_relaxation": {"source": "a calculated one from the Alexandria database", "space_group": "P4/mmm", "cell": {"a": 3.839, "c": 3.79}, "sites": [["Ta", "1a", 0, 0, 0], ["Co", "1c", 0.5, 0.5, 0], ["Rh", "2e", 0, 0.5, 0.5]]}}, "run_times": {"relaxation_and_ground_state": ["The learned potential PET-OMat, first guess at the structure, which DFT may not use (4 atoms): 9 s on 4 vCPUs (AMD EPYC).", "r²SCAN single point, 8 runs: from 3 s (4 atoms, 768 k-points, light settings) to 50 s (8 atoms, 384 k-points, spin-polarised, light settings) on 4 vCPUs (Intel Xeon), summing to 2.6 min.", "r²SCAN single point, 3 runs (spin-polarised): from 15 s (8 atoms, 1,872 k-points) to 2.1 min (16 atoms, 936 k-points) on 16 vCPUs (Intel Xeon), summing to 3.2 min.", "r²SCAN relaxation (4 atoms, 686 k-points, spin-polarised, 6 steps): 11 s on 4 vCPUs (Intel Xeon).", "r²SCAN relaxation, 4 runs (spin-polarised): from 23 s (8 atoms, 1,872 k-points, 5 steps) to 10 min (16 atoms, 936 k-points, 4 steps) on 16 vCPUs (Intel Xeon), summing to 11 min.", "r²SCAN single point with band energies (4 atoms, 3,744 k-points, bands at 322 k-points, spin-polarised): 20 s on 16 vCPUs (Intel Xeon).", "r²SCAN single point with density of states (4 atoms, 2,662 k-points, spin-polarised): 24 s on 4 vCPUs (Intel Xeon).", "r²SCAN+SOC single point with density of states (4 atoms, 2,662 k-points): 62 s on 16 vCPUs (Intel Xeon).", "Together these used 4.5 vCPU-hours."]}}